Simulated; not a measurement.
{"material": "amorphous Ca₇₀Zr₂₀La₁₀", "nominal_atomic_percent": {"Ca": 70.0, "La": 10.0, "Zr": 20.0}, "how_its_cells_were_made": "The learned potential PET-MAD-S 1.6 cooled 6 melts of about 100 atoms (starting temperature 1800 to 2300 K) at 20 to 25 K/ps, with its pressure corrected to DFT's, to 45% of their starting temperature, and then to 300 K in a few ps. VASP, in r²SCAN at one k-point, without spin, then relaxed each glass's atoms and volume at 0 K. So fast a quench leaves more disorder than a real glass has, and the composition may really crystallise or unmix.", "caution": "Some of these results are doubtful; see the notes after them.", "cell": "Number 3 of 6. One cell's values scatter about the glass's.", "atoms_in_the_cell": {"Ca": 70, "La": 10, "Zr": 20}, "structure": {"method": "A learned potential's quench, relaxed in r²SCAN by VASP.", "cubic_cell_side_angstrom": 15.7, "positions_angstrom": {"Ca": [[11.59, 0.5, 12.91], [0.27, 4.94, 9.15], [5.43, 3.28, 1.68], [11.58, 6.21, 15.1], [4.92, 7.73, 1.13], [14.65, 14.96, 11.14], [8.7, 2.58, 3.01], [7.29, 9.96, 3.81], [2.02, 3.52, 12.04], [9.52, 12.32, 7.6], [2.59, 14.87, 0.25], [8.98, 4.3, 6.18], [3.36, 1.29, 3.79], [8.85, 6.11, 9.37], [9.06, 9.74, 10.22], [1.75, 7.0, 6.75], [6.67, 10.11, 13.89], [0.5, 10.7, 6.18], [5.42, 12.06, 10.73], [1.54, 7.71, 15.06], [8.59, 0.99, 15.02], [14.84, 8.6, 9.06], [10.87, 10.21, 14.02], [10.88, 6.21, 3.13], [3.07, 9.66, 8.74], [5.74, 7.91, 10.51], [4.69, 5.88, 13.59], [15.65, 1.54, 2.02], [8.55, 7.15, 12.96], [14.81, 5.38, 13.52], [2.72, 14.81, 11.94], [3.82, 9.75, 4.76], [2.76, 13.57, 7.88], [14.35, 13.51, 7.81], [11.13, 14.85, 9.47], [13.24, 1.31, 7.27], [9.5, 8.23, 6.37], [8.11, 4.76, 15.64], [4.94, 1.85, 13.95], [9.2, 12.9, 12.14], [2.16, 4.07, 0.17], [11.22, 10.21, 3.38], [12.49, 10.55, 6.63], [7.85, 0.51, 11.33], [7.09, 6.16, 3.65], [14.68, 5.17, 1.89], [1.32, 8.36, 2.8], [1.15, 1.35, 8.78], [0.11, 3.72, 5.42], [10.14, 2.7, 9.25], [0.4, 15.6, 5.38], [6.36, 10.69, 7.38], [12.43, 5.49, 7.58], [3.18, 5.26, 3.8], [6.06, 13.87, 14.03], [12.13, 7.15, 11.29], [2.91, 10.98, 13.53], [8.79, 8.42, 0.91], [12.33, 3.1, 4.3], [5.01, 13.35, 4.9], [15.35, 1.31, 14.1], [12.46, 11.35, 10.35], [4.65, 11.58, 1.35], [10.26, 3.88, 12.66], [0.68, 11.75, 10.65], [14.0, 7.59, 4.88], [5.44, 7.06, 6.76], [13.7, 8.55, 0.9], [13.53, 2.97, 10.85], [6.4, 15.28, 1.85]], "La": [[9.8, 0.46, 5.9], [4.51, 1.88, 9.93], [8.63, 13.28, 4.27], [1.76, 12.86, 3.57], [11.91, 2.45, 0.65], [6.64, 14.61, 8.19], [2.03, 7.42, 11.4], [14.65, 10.01, 13.3], [6.66, 4.01, 11.26], [8.66, 12.37, 1.0]], "Zr": [[7.25, 1.83, 7.78], [12.69, 13.11, 13.22], [14.84, 10.86, 2.86], [13.43, 11.87, 0.07], [15.14, 13.75, 1.72], [0.59, 11.07, 0.49], [12.01, 13.13, 2.3], [11.65, 13.89, 5.36], [10.32, 15.38, 2.14], [4.44, 1.03, 6.87], [3.62, 5.4, 9.6], [10.55, 13.78, 15.11], [5.82, 3.25, 5.39], [15.51, 13.3, 14.24], [5.97, 4.35, 8.2], [13.03, 15.09, 0.14], [13.16, 15.63, 3.4], [6.72, 0.47, 5.14], [14.11, 12.87, 4.52], [3.28, 3.75, 7.19]]}}, "density": {"method": "The volume that VASP's r²SCAN gave after the learned potential's quench.", "known_error": "Against 31 measured amorphous metals it was 3% high on average, and its root-mean-square error in a change was 9%.", "g_per_cm3": 2.58}, "resistivity": {"method": "Calculated by the Kubo–Greenwood formula, in r²SCAN without spin, by our plane-wave PAW DFT code, at 500 eV on a shifted 3×3×3 mesh. The formula's delta function is broadened to a half-width of 0.1 eV at 1/e of its height. The conductivity is averaged over the axes. The structure is VASP's relaxed one, with no thermal motion, so the temperature enters only by the Fermi function. Spin–orbit coupling, localisation beyond the cell, and a real sample's impurities, voids and surfaces are left out.", "known_error": "It narrowly missed our bar on 93 measured amorphous metals with under 40% of Mn, Fe and Co. It was about 10% low on average, and the root-mean-square error of the logarithm was 26% (32% among films), against 53% for one constant. By a split made afterwards, the 71 that are based on transition metals give 21% against 28%, with 83% of clearly different pairs in the right order, where our bar is 85%. All ten that measure over 300 µΩ cm came out at 0.4 to 0.7 of that. Only one of the 93 held nitrogen, and none was a boride or phosphide of an early transition metal.", "cautions": ["Some of these results are doubtful; see the notes after them."], "at_300_k_microohm_cm": 137.0, "at_other_broadenings_microohm_cm": {"0.05 eV": 139.0, "0.2 eV": 143.0, "0.4 eV": 166.0}, "notes_on_the_results": {"cautions": ["In this cell, Bragg reflections are stronger than in most of our glasses, and such partial order can lower the resistivity.", "Among the checked alloys that were calculated at 100 to 200 µΩ cm, one constant did as well as this method (22%), so a small difference from another such alloy may not be real."]}}, "density_of_states": {"method": "Our sums over the same levels, in r²SCAN without spin, by our plane-wave PAW DFT code, each broadened by exp(−x²/s²) with s = 0.15 eV, and counting both spins.", "known_error": "It wasn't checked against measurements. A measured Sommerfeld coefficient is larger than the bare one, by the electrons' coupling to vibrations and spins.", "at_the_fermi_level_per_ev_and_atom": 1.2}, "notes_on_the_results": {"caution": ["Some or all of this alloy's cells have partly unmixed, into domains about as wide as a cell. So the values can depend on the cell's size, and needn't be a uniform glass's."]}, "run_times": ["r²SCAN ground state and Kubo–Greenwood sums in our DFT code (100 atoms): 373 s on 60 vCPUs (Intel Xeon)."]}